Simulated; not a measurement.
{"formula": "TaPd4Cu3", "space_group": "I4/mmm", "property": "orbital make-up of the electronic states", "method": {"name": "r²SCAN, with Löwdin's projections of the states", "program": "our DFT code", "known_error": "In our tests on 61 crystals, our DFT code and VASP agreed within 0.05 eV on a centre and 1 point on a share nine times in ten, but another choice of orbitals often changes a share by 10 to 60% of itself, and typically moves a centre by 0.1 eV, or by 0.3 for an early metal's d and 0.7 for a metal's p."}, "notes": ["Our DFT code projects the states on free atoms' orbitals, made orthogonal by Löwdin's method, and our own script averages over energy, so counts and shares are approximate.", "A shell's centre is the mean energy of the middle 80% of its filled states, over all its element's atoms, and its marks are the means around their 10% and 90% points. Its count includes its share of the bonds, so a formally empty shell has one too.", "Energies are from the Fermi level, and states are counted down to −12 eV, or −17 for Ta 5d. A shell may have gaps between its marks, so its centre is a mean and needn't be a level. Weight in a distant band can pull a mark far out, and the centre too.", "Densities of states are of both spins, and are converged to about 5%, except beside narrow peaks and in dips. Those at the Fermi level are averaged over about 0.1 eV, so beside a steep edge they take in its tail.", "The rest of the states lies in shells that aren't named, such as most elements' outer s, or in no orbital, as between the atoms. Most metals' empty p shells aren't projected on, so their neighbours' counts and shares take in part of that weight.", "These states are calculated without spin–orbit coupling, which would split Ta 5d."], "values": {"filled_shells": {"Ta 5d": {"electrons_per_atom": 3.7, "centre_eV": -3.64, "lower_mark_eV": -5.8, "upper_mark_eV": -0.6}, "Pd 4d": {"electrons_per_atom": 9.3, "centre_eV": -3.57, "lower_mark_eV": -5.4, "upper_mark_eV": -1.5}, "Cu 3d": {"electrons_per_atom": 9.8, "centre_eV": -2.54, "lower_mark_eV": -4.4, "upper_mark_eV": -1.3}}, "states_at_the_fermi_level_per_eV_per_atom": 0.46, "mean_states_per_eV_per_atom_in_ranges_from_the_fermi_level": {"−1.5 to 0 eV": 0.89, "−0.3 to 0 eV": 0.5, "0 to 0.3 eV": 0.42, "0 to 1.5 eV": 0.49}, "shares_at_the_fermi_level_percent": {"Ta 5d": 24, "Pd 4d": 23, "Cu 3d": 15, "the rest": 38}, "states_at_the_fermi_level_per_eV_per_atom_of_its_element": {"Ta 5d": 0.89, "Pd 4d": 0.22, "Cu 3d": 0.18}}, "structure": {"cell": {"a": 3.927, "c": 14.494}, "sites": [["Ta", "2a", 0, 0, 0], ["Pd", "8g", 0, 0.5, 0.1253], ["Cu", "2b", 0, 0, 0.5], ["Cu", "4e", 0, 0, 0.2541]], "relaxed_in": "r²SCAN", "starting_structure": "a calculated one from the Alexandria database"}, "ground_state": {"method": "r²SCAN", "program": "our DFT code", "energy_above_hull_meV_per_atom": 44, "magnetic_order": "none"}, "notes_on_the_results": {"notes": ["Within 1.5 eV of the Fermi level the density of states, per eV and atom and averaged over about 0.1 eV, is highest (2.36) at −1.30 eV. Within 1.5 eV of the Fermi level it is lowest (0.20) at −0.60 eV."]}, "run_times": {"this_property": ["Our DFT code, r²SCAN single point with density of states (8 atoms, 9×9×9 k-mesh, 17×17×17 k-mesh for the density of states): 22 s on 16 vCPUs (AMD EPYC)."]}}